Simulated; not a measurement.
{"formula": "Hf5TaC6", "space_group": "C2/m", "property": "relaxed structure and formation energy", "method": {"name": "r²SCAN", "program": "dft", "known_error": "On alloys and other crystals with few anions or none in our tests, it missed measured formation enthalpies by 0.05 eV per atom and volumes by 1.5% on average. Its competing phases and elements may have used any of our builds. Put on one zero, their energies agreed within 0.13 meV per atom in nine of ten, but about one magnetic run in fifty ended in another state."}, "notes": ["A learned potential took the relaxation's first steps, and DFT finished it. No distortion of lower symmetry was looked for, except any that an order of spins or orbitals brings, so the crystal may be unstable against one.", "The values with spin–orbit coupling rest on a further run, with no atom moved. All the others leave it out.", "The hull is built from a list of measured and predicted phases of these elements, in the same method. Most of those were relaxed by a learned potential and then loosely by DFT, which in a few left the potential's cell as it was.", "In our tests the cohesive energies of 22 transition metals missed by 0.4 eV per atom on average, and a compound carries its elements' errors in proportion.", "The states at the Fermi level are averaged over about 0.1 eV.", "A label such as Hf1 counts that element's sites, in the structure's order.", "The formation energy is relative to hcp Hf, bcc Ta and graphite.", "Our list of phases has no other structure of this formula, so none was compared."], "structure": {"cell": {"a": 5.642, "b": 9.77, "c": 5.64, "beta": 109.48}, "sites": [["Hf", "2a", 0, 0, 0], ["Hf", "4g", 0, 0.333, 0], ["Hf", "4h", 0, 0.1665, 0.5], ["Ta", "2d", 0, 0.5, 0.5], ["C", "4i", 0.2545, 0, 0.7464], ["C", "8j", 0.2459, 0.3361, 0.7461]], "relaxed_in": "r²SCAN", "before_relaxation": {"source": "a calculated one from the Alexandria database", "space_group": "C2/m", "cell": {"a": 5.657, "b": 9.793, "c": 5.654, "beta": 109.5}, "sites": [["Hf", "2a", 0, 0, 0], ["Hf", "4g", 0, 0.333, 0], ["Hf", "4h", 0, 0.1664, 0.5], ["Ta", "2d", 0, 0.5, 0.5], ["C", "4i", 0.2543, 0, 0.7468], ["C", "8j", 0.2461, 0.3359, 0.7462]]}}, "values": {"formation_energy_eV_per_atom": -1.049, "energy_above_hull_meV_per_atom": 0, "cohesive_energy_eV_per_atom": 8.17, "band_gap_eV": 0.0, "states_at_fermi_level_per_eV_per_atom": 0.15, "unenhanced_sommerfeld_coefficient_mJ_per_K2_per_mol_of_atoms": 0.36, "density_g_per_cm3": 12.98, "volume_Å3_per_atom": 12.21, "magnetic_order": "none", "formation_energy_with_spin_orbit_eV_per_atom": -1.049, "band_gap_with_spin_orbit_eV": 0.0, "states_at_fermi_level_with_spin_orbit_per_eV_per_atom": 0.16, "dimensions_of_bonding": 3, "is_polar": false, "nearest_neighbours_Å": {"Ta–C": 2.27, "Hf–C": 2.3}, "neighbours": {"Hf1": "6 C (4 at 2.30 and 2 at 2.34 Å), 10 Hf (2 at 3.25 and 8 at 3.26 Å) and 2 Ta at 3.26 Å [HfC₆ octahedron]", "Hf2": "6 C (4 at 2.30 and 2 at 2.34 Å), 10 Hf (3 at 3.25 and 7 at 3.26 Å) and 2 Ta at 3.26 Å [HfC₆ octahedron]", "Hf3": "6 C at 2.30 Å, 9 Hf (1 at 3.25 and 8 at 3.26 Å) and 3 Ta at 3.26 Å [HfC₆ octahedron]", "Ta": "6 C at 2.27 Å and 12 Hf at 3.26 Å [TaC₆ octahedron]", "C1": "1 Ta at 2.27 Å and 5 Hf (4 at 2.30 and 1 at 2.34 Å)", "C2": "1 Ta at 2.27 Å and 5 Hf (4 at 2.30 and 1 at 2.34 Å)"}, "lowest_mixture_of_other_formulas": [{"formula": "Hf4TaC5", "space_group": "I4/m", "share_of_atoms": 0.833, "formation_energy_eV_per_atom": -1.035, "structure_is_from": "Alexandria"}, {"formula": "HfC", "space_group": "Fm-3m", "share_of_atoms": 0.167, "formation_energy_eV_per_atom": -1.086, "structure_is_from": "the Materials Project"}], "energy_above_that_mixture_meV_per_atom": -6}, "notes_on_the_results": {"notes": ["Through their 6 C, Hf1 and Hf2 each share edges with 10 Hf and 2 Ta, and corners with 4 Hf (Hf–C–Hf 178°) and 2 Ta. Through its 6 C, Hf3 shares edges with 9 Hf and 3 Ta, and corners with 6 Hf (Hf–C–Hf 178°). Through its 6 C, Ta shares edges with 12 Hf, and corners with 6 Hf.", "The relaxed crystal is itself among the listed phases, one from Alexandria.", "No lower state came from starting with parallel spins."]}, "run_times": {"relaxation_and_ground_state": ["The learned potential PET-MAD, first guess at the structure, which DFT may not use (12 atoms): 11 s on 4 vCPUs (Intel Xeon).", "r²SCAN single point, 5 runs (12 atoms): from 10 s (240 k-points, light settings) to 35 s (240 k-points, spin-polarised, light settings) on 4 vCPUs, summing to 1.7 min.", "r²SCAN relaxation (12 atoms, 294 k-points, 6 steps): 35 s on 4 vCPUs (Intel Xeon 6975P-C).", "r²SCAN single point with band energies (12 atoms, 288 k-points, bands at 454 k-points): 3 s on one H100 GPU.", "r²SCAN single point with density of states (12 atoms, 5×5×5 k-mesh, 10×10×10 k-mesh for the density of states): 31 s on 4 vCPUs (Intel Xeon).", "r²SCAN+SOC single point with density of states (12 atoms, 5×5×5 k-mesh, 10×10×10 k-mesh for the density of states): 37 s on 16 vCPUs (AMD EPYC).", "Together these used 22 vCPU-minutes and 3 s of an H100."]}}